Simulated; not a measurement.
{"step": "cyclo[CH(O)CHCHCHCH]* → cyclo[CCHCH(O)CHCH]* + H*", "face": "Rh(100)", "about": "Part of a network of reactions for the thermal atomic layer deposition of Rh on itself. The slab was cut from the crystal at rev-vdW-DF2's lattice (a = 3.811 Å), and is 7.6 Å thick, with its lowest 60% of atoms held. In rev-vdW-DF2 its surface energy is 14% above that of the lowest face that was tried, (111). In rev-vdW-DF2's tests of this slab with Cl, CO and an adatom, a finer k-mesh than the energies' moved an energy of adsorption by up to 0.01 eV (0.6%), a wider cell (where the site was the same) by 0.007 eV (0.4%), and more held layers by 0.02 eV (1.1%), where the percentages are of those energies' mean size.", "method": "Plane-wave PAW DFT in our DFT code. rev-vdW-DF2 made the structures and vibrations, from starts that learned potentials proposed, and r²SCAN+rVV10, optB88-vdW and RPBE are single points on those structures. optB88-vdW is close kin to rev-vdW-DF2, so their agreement shows little, and RPBE has no dispersion, so it binds large fragments too weakly. A star marks what is adsorbed. Each fragment is alone in its cell on a clean face, where a film that grows is crowded and rough. Energies are electronic, with no zero-point energy unless they say so. The slab is Rh80, with its lowest 48 atoms held, in a cell of 1.16 nm² by 25 Å, with a dipole correction. Its k-mesh is 2×2 shifted for structures and 3×3 for energies, which are extrapolated from a Gaussian smearing of 0.2 eV. Each energy had a search for lower electronic states. rev-vdW-DF2's also tested for a magnet, and the other methods have spin only where it found one. Wavenumbers are with the slab held still, so by the reduced mass the stretch of a bond to one of its atoms is too low, by up to about half where that atom is much the lighter. Reactants and products are each at their lowest found, and apart, from runs that aren't among those timed here. Atoms count as bonded within 1.22 times the sum of their covalent radii plus 0.1 Å, and hollows of different stacking aren't told apart.", "search": "The learned potential PET-MAD began 18 scans and 40 guesses with the bonds half made, and refined the lowest, which it also tried at 24 other places. Another learned potential climbed from 32 copies of the lowest tops. DFT tried 1 of the lowest paths, and a lower one may exist. Moves between sites and conformers are taken to be faster than the step. One calculator jumped between all these structures, which is the likely cause of any warning on its trajectory's energy.", "known_errors": ["Against 15 barriers of small molecules on Ru, Rh, Ir and NiAl, derived from measurements (three are those of functionals that match molecular beams, one of them RPBE), the mean absolute error was 0.41 eV (46% of the mean size) in rev-vdW-DF2, 0.50 (55%) in r²SCAN+rVV10, 0.35 (39%) in optB88-vdW and 0.16 (18%) in RPBE. On average rev-vdW-DF2 put the 7 from the gas 0.56 eV (77%) too low, the 5 splittings on the surface 0.29 eV (31%) too low and the 3 recombinations 0.28 eV (22%) too high. In rev-vdW-DF2, 29 differences between them of over 0.2 eV (0.87 on average) were 58% off, and 86% had the right sign. So rev-vdW-DF2 missed our pass mark (0.2 eV and 25%, with differences under 50% off and 85% right in sign). RPBE met it. Trends between faces are barely tested. No measured case had a halogen, a precursor or a large ligand, or was on Mo or a silicide.", "A random 162 steps were searched again on PET-MAD alone, about three times as hard and from another seed. In rev-vdW-DF2 its top was over 0.1 eV lower (about 14% of a typical barrier) in 24, and that much higher in 11. Only 10 of the lower ones were converged saddles that lead to the products, and those were at most 0.5 eV lower.", "As a test of the program alone, VASP made r²SCAN+rVV10 single points on the same structures for 1099 steps of smaller fragments without spin. Its barriers differed from our DFT code's by a mean 0.004 eV (0.6% of their mean size), and by at most 0.03."], "outcome": "The top is a saddle that was converged on DFT's forces, with a negative curvature along its mode. DFT relaxations from its two sides gave the structures before and after it. Those could stop at 0.05 eV/Å, so either may be a shelf and no true minimum.", "top_above_the_reactants_eV": {"rev-vdW-DF2": 0.9, "r²SCAN+rVV10": 0.9, "optB88-vdW": 1.0, "RPBE": 1.03, "range": "0.13 eV, 14% of their mean size (0.10 eV without RPBE)"}, "reaction_energy_eV": {"rev-vdW-DF2": 0.45, "r²SCAN+rVV10": 0.39, "optB88-vdW": 0.54, "RPBE": 0.59, "range": "0.20 eV, 41% of their mean size (0.15 eV without RPBE)", "signs": "agree"}, "rates": {"about": "By transition-state theory, at kT/h over the highest in free energy of the top and the two sides, with no tunnelling, diffusion or count of equivalent paths. Where two fragments meet, a constant is per site, and is to be multiplied by both coverages. The adsorbate's atoms vibrate harmonically on a rigid slab, with imaginary modes and those under 50 cm⁻¹ raised to that, which understates the entropy of what is loosely bound.", "°C": [200, 300, 400], "forward": {"rev-vdW-DF2_zero_point_change_to_the_top_eV": -0.2, "rev-vdW-DF2_prefactor_over_the_top_at_300_°C_per_s": "8.3e+12", "log10_rate_constant_per_s": {"rev-vdW-DF2": [5.3, 6.7, 7.7], "r²SCAN+rVV10": [5.4, 6.8, 7.8], "optB88-vdW": [4.3, 5.9, 7.0], "RPBE": [4.0, 5.7, 6.8], "range": [1.4, 1.1, 1.0], "range_without_RPBE": [1.1, 0.9, 0.8]}}, "backward": {"rev-vdW-DF2_zero_point_change_to_the_top_eV": -0.01, "rev-vdW-DF2_prefactor_over_the_top_at_300_°C_per_s": "8.6e+12", "log10_rate_constant_per_s": {"rev-vdW-DF2": [8.2, 9.1, 9.7], "r²SCAN+rVV10": [7.6, 8.6, 9.3], "optB88-vdW": [8.2, 9.0, 9.7], "RPBE": [8.4, 9.2, 9.8], "range": [0.8, 0.6, 0.5], "range_without_RPBE": [0.6, 0.5, 0.4]}}}, "in_rev-vdW-DF2": {"apart": {"cyclo[CH(O)CHCHCHCH]*": "O to 2 Rh; C to 1 Rh (×4)", "H*": "H to 2 Rh", "cyclo[CCHCH(O)CHCH]*": "O to 2 Rh; C to 1 Rh (×2); C to 2 Rh (×2)"}, "along_the_path": {"before": {"eV_against_the_top_on_the_structures_mesh": -0.89, "parting_C6–H7_Å": 1.1, "bonded": "O to 2 Rh; C to 1 Rh (×4)"}, "top": {"eV_against_the_top_on_the_structures_mesh": 0.0, "parting_C6–H7_Å": 1.7, "bonded": "O to 2 Rh; C to 1 Rh (×2); C to 2 Rh (×2); H to 1 Rh"}, "after": {"eV_against_the_top_on_the_structures_mesh": -0.52, "parting_C6–H7_Å": 2.93, "bonded": "O to 2 Rh; C to 1 Rh (×2); C to 2 Rh (×2); H to 2 Rh"}}, "at_the_top": {"bonds_to_the_slab_Å": {"O1–Rh(s)": [2.09, 2.16], "C4–Rh(s)": [2.07], "C6–Rh(s)": [2.07, 2.15], "H7–Rh(s)": [1.62], "C8–Rh(s)": [2.18, 2.44], "C10–Rh(s)": [2.09]}, "own_bonds_Å": {"O1–C2": 1.46, "C2–C4": 1.55, "C4–C6": 1.45, "C6–C8": 1.48, "C2–C10": 1.53, "C8–C10": 1.45}, "bader_charge_e": -0.72, "bader_charges_e": {"O1": -0.9, "C2": 0.46, "C4": -0.1, "C6": -0.17, "C8": -0.15, "C10": -0.09}, "work_function_eV": {"clean": 5.37, "with_it": 4.75}, "d_band_centre_of_the_bonded_atoms_when_clean_eV": -1.69, "largest_move_of_a_slab_atom_Å": 0.28, "wavenumbers_cm-1": "793i 163 192 222 305 319 347 402 413 482 547 572 703 731 763 806 834 869 885 927 976 1022 1115 1164 1226 1242 1268 1289 1835 2860 2888 3065 3071", "structure_Å": "O1 0.00 0.00 1.67; C2 1.26 0.01 2.40; H3 0.97 0.07 3.46; C4 2.23 1.16 2.03; H5 2.13 2.14 2.50; C6 3.49 0.60 1.56; H7 4.97 1.38 1.89; C8 3.45 -0.86 1.77; H9 4.33 -1.43 2.13; C10 2.10 -1.24 2.13; H11 1.87 -2.16 2.68; Rh(s) -0.40 1.31 0.09; Rh(s) -0.41 -1.44 0.11; Rh(s) 2.23 1.30 -0.04; Rh(s) 4.96 1.29 0.28; Rh(s) 2.25 -1.51 0.06; Rh(s) 5.01 -1.49 0.02"}}, "run_times": ["a search for a fragment's poses with the learned potential PET-MAD (91 atoms): 778 s on 16 vCPUs (AMD EPYC).", "a search for a step's saddles with the learned potential PET-MAD (91 atoms): 574 s on 16 vCPUs (AMD EPYC).", "rev-vdW-DF2 search for a saddle and its ends in our DFT code, with the learned potential PET-MAD choosing the steps (91 atoms): 986 s on 16 vCPUs (Intel Xeon).", "rev-vdW-DF2 relaxation of a slab in our DFT code (80 atoms): 67 s on 16 vCPUs (Intel Xeon).", "rev-vdW-DF2 single point on a slab in our DFT code, with a search for lower electronic states, 3 runs (80 to 91 atoms): 36 to 661 s each on 16 vCPUs (AMD EPYC).", "r²SCAN+rVV10 single point on a slab in our DFT code, with a search for lower electronic states, 2 runs (80 to 91 atoms): 157 to 276 s each on 16 vCPUs (AMD EPYC).", "optB88-vdW single point on a slab in our DFT code, with a search for lower electronic states, 2 runs (80 to 91 atoms): 77 to 129 s each on 16 vCPUs (AMD EPYC, Intel Xeon).", "RPBE single point on a slab in our DFT code, with a search for lower electronic states, 2 runs (80 to 91 atoms): 55 to 153 s each on 16 vCPUs (AMD EPYC, Intel Xeon).", "searches for saddles and their ends with a learned potential, and not DFT (91 atoms): 19 s on one shared H100.", "rev-vdW-DF2 force constants of an adsorbate by finite differences in our DFT code, 2 runs (91 atoms): 714 to 828 s each on 16 vCPUs (AMD EPYC)."]}